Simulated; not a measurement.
{"formula": "TlThTe2Br", "space_group": "P2_1/m", "property": "effective masses", "method": {"name": "r²SCAN+rVV10 without spin–orbit coupling or phonons, as the bare bands' conductivity masses, averaged over each edge's carriers at 300 K", "program": "The DFT code and BoltzTraP2 26.3.1", "known_error": "We have no test on the bands of thorium, whose masses depend strongly on the functional."}, "notes": ["A carrier's mass is the harmonic mean over directions.", "The distance to the next band is the least at one k-point, among the states within 0.1 eV of the edge.", "Values are capped at 50 mₑ. A heavier mass is only rough, and the interpolation's noise can make it far too light.", "In reality an actinide's 5f bands are much changed by spin–orbit coupling and by correlation, which are left out, so the figures for any edge that is made of them are only a rough guide.", "Coordinates of k are in the reciprocal axes of the conventional cell.", "The remaining notes are on the crystal's structure and ground state.", "Without spin–orbit coupling, the gap in r²SCAN+rVV10 of a halide of Tl or Pb is typically about 10% too narrow."], "structure": {"cell": {"a": 9.474, "b": 4.501, "c": 9.451, "beta": 105.6}, "sites": [["Tl", "2e", 0.1866, 0.25, 0.2399], ["Th", "2e", 0.6854, 0.25, 0.1725], ["Te", "2e", 0.1055, 0.25, 0.8675], ["Te", "2e", 0.5497, 0.25, 0.8228], ["Br", "2e", 0.786, 0.25, 0.4778]], "relaxed_in": "r²SCAN+rVV10", "starting_structure": "a calculated one from the Alexandria database"}, "values": {"electron_mass_mₑ": 1.1, "electron_masses_by_direction_mₑ": {"along b": 0.47, "along a": 1.7, "normal to the ab plane": "over 50"}, "electron_density_of_states_mass_mₑ": 2.1, "effective_density_of_conduction_states_at_300_K_per_cm3": 7.4e+19, "conduction_bottom_at": "Γ", "distance_to_the_next_conduction_band_eV": 0.27, "hole_mass_mₑ": 0.96, "hole_masses_by_direction_mₑ": {"along b": 0.58, "at 3° from a": 0.72, "at 3° from the normal to the ab plane": 25}, "hole_density_of_states_mass_mₑ": 2.0, "effective_density_of_valence_states_at_300_K_per_cm3": 6.8e+19, "valence_top_at": "zone-boundary point k = (0.5, 0, 0)", "distance_to_the_next_valence_band_eV": 0.09}, "ground_state": {"method": "r²SCAN+rVV10", "program": "dft", "energy_above_hull_meV_per_atom": 45, "magnetic_order": "none"}, "notes_on_the_results": {"notes": ["Electrons, whose edge lies at Γ: 0.47 mₑ along b, 1.69 along a and 100 normal to the ab plane, with a harmonic mean of 1.10. Their density-of-states mass, with all bands and valleys, is 2.07 mₑ. At the edge's own wavevector, the next band lies 0.37 eV higher. Among the states within 0.1 eV of the edge, that vertical distance falls to about 0.27 eV."]}, "run_times": {"this_property": ["r²SCAN+rVV10 single point with band energies, 6 runs (10 atoms, 30 k-points): from 7 s (bands at 46 k-points) to 23 s (bands at 320 k-points) on 16 vCPUs, summing to 81 s.", "r²SCAN+rVV10 single point with band energies (10 atoms, 30 k-points, bands at 1 k-point): 6 s on 4 vCPUs (AMD EPYC).", "BoltzTraP2, band interpolation and Boltzmann transport (10 atoms, 6 bands, 659 irreducible k-points): 19 s on 4 vCPUs (AMD EPYC).", "Together these used 23 vCPU-minutes."]}}